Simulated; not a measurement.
{"formula": "Ni2ZnGa", "space_group": "P4/mmm", "property": "relaxed structure and formation energy", "method": {"name": "r²SCAN", "program": "dft", "known_error": "On alloys and other crystals with few anions or none in our tests, it missed measured formation enthalpies by 0.05 eV per atom and volumes by 1.5% on average. Its competing phases and elements may have used any of our builds. Put on one zero, their energies agreed within 0.13 meV per atom in nine of ten, but about one magnetic run in fifty ended in another state."}, "notes": ["A learned potential took the relaxation's first steps, and DFT finished it. No distortion of lower symmetry was looked for, except any that an order of spins or orbitals brings, so the crystal may be unstable against one.", "The hull is built from a list of measured and predicted phases of these elements, in the same method. Most of those were relaxed by a learned potential and then loosely by DFT, which in a few left the potential's cell as it was.", "In our tests the cohesive energies of 22 transition metals missed by 0.4 eV per atom on average, and a compound carries its elements' errors in proportion.", "The states at the Fermi level are averaged over about 0.1 eV.", "The formation energy is relative to ferromagnetic fcc Ni, hcp Zn and α-Ga."], "structure": {"cell": {"a": 4.01, "c": 2.921}, "sites": [["Ni", "2e", 0, 0.5, 0.5], ["Zn", "1a", 0, 0, 0], ["Ga", "1c", 0.5, 0.5, 0]], "relaxed_in": "r²SCAN", "before_relaxation": {"source": "a calculated one from the Open Quantum Materials Database", "space_group": "Cmmm", "cell": {"a": 5.531, "b": 6.34, "c": 2.784}, "sites": [["Ni", "4e", 0.25, 0.25, 0], ["Zn", "2c", 0.5, 0, 0.5], ["Ga", "2d", 0, 0, 0.5]]}}, "values": {"formation_energy_eV_per_atom": -0.324, "energy_above_hull_meV_per_atom": 11, "cohesive_energy_eV_per_atom": 3.73, "band_gap_eV": 0.0, "states_at_fermi_level_per_eV_per_atom": 0.51, "unenhanced_sommerfeld_coefficient_mJ_per_K2_per_mol_of_atoms": 1.2, "density_g_per_cm3": 8.93, "volume_Å3_per_atom": 11.74, "magnetic_order": "none", "dimensions_of_bonding": 3, "is_polar": false, "nearest_neighbours_Å": {"Ni–Ga": 2.48, "Ni–Zn": 2.48}, "neighbours": {"Ni": "4 Zn at 2.48 Å, 4 Ga at 2.48 Å and 6 Ni (4 at 2.84 and 2 at 2.92 Å)", "Zn": "8 Ni at 2.48 Å, 4 Ga at 2.84 Å and 2 Zn at 2.92 Å", "Ga": "8 Ni at 2.48 Å, 4 Zn at 2.84 Å and 2 Ga at 2.92 Å"}, "lowest_mixture_of_other_formulas": [{"formula": "Ni6Zn5Ga", "space_group": "P2/m", "share_of_atoms": 0.505, "formation_energy_eV_per_atom": -0.286, "structure_is_from": "Alexandria"}, {"formula": "Ni3ZnGa3", "space_group": "Ia-3d", "share_of_atoms": 0.277, "formation_energy_eV_per_atom": -0.393, "structure_is_from": "the Materials Project"}, {"formula": "Ni13Ga9", "space_group": "C2/m", "share_of_atoms": 0.218, "formation_energy_eV_per_atom": -0.376, "structure_is_from": "the Materials Project"}], "energy_above_that_mixture_meV_per_atom": 11}, "notes_on_the_results": {"notes": ["The crystal's relaxation began in space group Cmmm with 4 atoms in the primitive cell, and ended within 0.03 Å of the higher symmetry of space group P4/mmm.", "Another structure of this formula, one from the Materials Project in space group Fm-3m, lies 8 meV per atom below the crystal. That structure has a formation energy of −0.333 eV per atom and 11.7 Å³ per atom, and is listed with 4 atoms in its primitive cell. On its own mesh of k-points, that structure's gap is zero in r²SCAN.", "No lower state came from starting with parallel or opposed spins."]}, "run_times": {"relaxation_and_ground_state": ["The learned potential PET-OMat, first guess at the structure, which DFT may not use (4 atoms): 10 s on 4 vCPUs (Intel Xeon).", "r²SCAN single point, 12 runs: from 6 s (4 atoms, 672 k-points, light settings) to 16 s (8 atoms, 336 k-points, spin-polarised, light settings) on 4 vCPUs, summing to 2.3 min.", "r²SCAN relaxation (4 atoms, 784 k-points, 7 steps): 16 s on 4 vCPUs (Intel Xeon).", "r²SCAN relaxation (4 atoms, 4,608 k-points, 15 steps): 50 s on 16 vCPUs (Intel Xeon).", "r²SCAN single point with band energies (4 atoms, 882 k-points, bands at 397 k-points): 11 s on 4 vCPUs (Intel Xeon).", "Together these used 25 vCPU-minutes."]}}